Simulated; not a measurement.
{"formula": "LaAu3Si", "space_group": "I4mm", "property": "surface energy and work function", "of": {"face": "(1 0 1)", "terminations": ["Au, with Si at 0.96 Å beneath it as cut", "Au, with La at 0.99 Å beneath it as cut"]}, "method": {"name": "r²SCAN on a slab", "program": "dft", "known_error": "In our r²SCAN tests, work functions were 0.2 eV too low on average and up to 0.7 (37 faces of 16 crystals), and five elements' mean surface energies within 21% of measurement; compounds' are untested."}, "notes": ["The surface stress is rough: in our test on one face of a metal, it went from 0.8 to 1.9 N/m with the mesh and the thickness.", "The cut breaks 19.7 Au–Au (2.85 to 3.20 Å), 15.8 La–Au (3.33 to 3.51 Å), 7.9 La–Si (3.50 Å) and 3.9 Au–Si (2.48 Å) bonds per nm², for the two new faces together.", "The slab's two sides differ, so its energy and stress are their means, and any pair of numbers is in the order of the terminations.", "The slab is bare and stoichiometric. A learned potential (PET-OMat) chose its cut and starting positions, from which r²SCAN relaxed it, with its middle held. A reconstruction may have been missed, and no other thickness was tried.", "The values leave out spin–orbit coupling."], "structure": {"cell": {"a": 4.522, "c": 10.258}, "sites": [["La", "2a", 0, 0, 0], ["Au", "2a", 0, 0, 0.4076], ["Au", "4b", 0, 0.5, 0.2385], ["Si", "2a", 0, 0, 0.6395]], "relaxed_in": "r²SCAN", "starting_structure": "a calculated one from the Alexandria database", "slab": {"atoms": 20, "thickness_A": 16.6, "surface_cell": {"a": 4.52, "b": 6.04, "gamma": 112.0}}}, "values": {"mean_surface_energy_J_per_m2": 1.05, "work_function_eV": [4.5, 4.15], "mean_tensile_surface_stress_averaged_over_directions_N_per_m": 0.4, "outer_atoms_move_out_from_slab_middle_A": [{"Au": -0.36}, {"Au": 0.04}]}, "ground_state": {"method": "r²SCAN", "program": "dft", "energy_above_hull_meV_per_atom": 2, "magnetic_order": "none"}, "notes_on_the_results": {"notes": ["Another cut of this face gives 1.07 J/m², as the mean of its two sides."]}, "run_times": {"this_property": ["The learned potential PET-OMat, first guess at the structure, which DFT may not use (5 atoms): 10 s on 4 vCPUs (AMD EPYC).", "The learned potential PET-OMat, screening and relaxations of candidate slabs, 3 runs (at most 112 atoms): from 30 s (1 face) to 3.1 min (12 faces) on 16 vCPUs, summing to 4.2 min.", "r²SCAN relaxation in a fixed cell, 4 runs (cell with vacuum): from 15 s (15 atoms, 64 k-points, 5 steps) to 3.9 min (40 atoms, 32 k-points, 9 steps) on 16 vCPUs (Intel Xeon), summing to 6.9 min.", "r²SCAN single point, 4 runs: from 55 s (10 atoms, 960 k-points) to 2.4 min (40 atoms, 60 k-points, cell with vacuum) on 16 vCPUs (Intel Xeon), summing to 5.7 min.", "r²SCAN single point, 4 runs: from 60 s (15 atoms, 144 k-points, cell with vacuum) to 2.0 min (5 atoms, 1,944 k-points) on 4 vCPUs (Intel Xeon), summing to 5.2 min.", "Together these used 4.8 vCPU-hours.", "These runs were for 4 cuts of its faces together."]}}